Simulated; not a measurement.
{"formula": "C12H10Cl2N6O8", "space_group": "P-1", "property": "refractive index and optical absorption", "method": {"name": "r²SCAN+rVV10 by independent particles, moved to HSE06's gap, without excitons, local fields, phonons or spin–orbit coupling", "program": "dft", "known_error": "In our tests on three crystals of molecules or rare-gas atoms the refractive index was 6 to 9% too high, partly because their relaxed cells are denser than the measured ones."}, "notes": ["Local fields, which are strong in a molecule or a molecular ion, would lower the index most along its bonds, and can halve the birefringence, though they hardly changed a carbonate's.", "The onsets rest on HSE06's gap, which is too narrow in such crystals, and leave out excitons, which lower a real edge and so take back much of that error, or reverse it. In our two tests, that gap lay 0.3 and 0.4 eV above the measured edge of absorption.", "Coordinates of k are in the reciprocal axes of the conventional cell."], "caution": "The crystal's structure or ground state is in some doubt; see the notes after the results.", "structure": {"cell": {"a": 5.406, "b": 8.479, "c": 8.635, "alpha": 86.99, "beta": 87.43, "gamma": 84.06}, "sites": [["C", "2i", 0.0793, 0.3971, 0.164], ["C", "2i", 0.1086, 0.2339, 0.1551], ["C", "2i", 0.1184, 0.5332, 0.7468], ["C", "2i", 0.2347, 0.7914, 0.6713], ["C", "2i", 0.2786, 0.6284, 0.6646], ["C", "2i", 0.3779, 0.9025, 0.5792], ["H", "2i", 0.0202, 0.9763, 0.7737], ["H", "2i", 0.1475, 0.4053, 0.7402], ["H", "2i", 0.2101, 0.4666, 0.1001], ["H", "2i", 0.2525, 0.1708, 0.0847], ["H", "2i", 0.4342, 0.5789, 0.5941], ["O", "2i", 0.0656, 0.8371, 0.1445], ["O", "2i", 0.3492, 0.6823, 0.3058], ["O", "2i", 0.421, 0.6925, 0.0331], ["O", "2i", 0.4654, 0.9185, 0.1763], ["N", "2i", 0.0456, 0.8546, 0.7628], ["N", "2i", 0.263, 0.0478, 0.5476], ["N", "2i", 0.3889, 0.1488, 0.4662], ["Cl", "2i", 0.3282, 0.7819, 0.1652]], "relaxed_in": "r²SCAN+rVV10", "starting_structure": "a measured one from the Crystallography Open Database"}, "values": {"refractive_index_at_long_wavelengths": 1.77, "electronic_permittivity": 3.14, "refractive_index_at_589_nm": 1.83, "refractive_index_at_589_nm_by_polarisation": {"at 33° from c": 1.57, "at 42° from b": 1.83, "at 50° from b": 2.06}, "birefringence_at_long_wavelengths": 0.429, "birefringence_at_589_nm": 0.497, "abbe_number": 15, "onset_of_direct_absorption_at_1_per_μm_eV": 2.99, "onset_above_band_gap_eV": 0.02, "onset_of_direct_absorption_at_10_per_μm_eV": 4.17, "direct_absorption_at_589_nm_per_μm": 0, "efficiency_of_an_ideal_solar_cell_0.5_μm_thick_by_direct_absorption_percent": 3.3}, "ground_state": {"method": "r²SCAN+rVV10", "program": "dft", "energy_above_hull_meV_per_atom": 697, "magnetic_order": "none"}, "notes_on_the_results": {"notes": ["Every transition is moved up by 1.31 eV, which makes the least direct gap 2.99 eV, as in HSE06. That is also its band gap, to within 0.02 eV.", "The transition across r²SCAN+rVV10's least direct gap, at the zone-boundary point k = (0.5, 0, 0.5), is weak: its Kane energy 2|p|²/m is 0.10 eV, as a mean over polarisations. The first transition at that point whose mean Kane energy is 1 eV or more lies 1.71 eV higher.", "Some polarisation reaches 1 per μm at 2.99 eV, and each has done so by 3.60 eV. But they don't all reach it at once until 4.12 eV.", "Up to 10 eV, the mean ε₂, smoothed by 0.1 eV, has 5 peaks, of which the lowest in energy and the most prominent are 3.1 at 4.3 eV, 4.5 at 4.7 eV, 2.3 at 6.2 eV and 2.3 at 7.3 eV.", "Sunlight (AM1.5G) offers 2.0 mA/cm² above the band gap of 2.98 eV, of which a film 500 nm thick on a mirror, with no reflection at its front, absorbs 1.4. With only the radiative loss of a perfect absorber with that gap, a film's efficiency would be 3.3%.", "The remaining notes are on the crystal's structure and ground state.", "Its volume ends 6% smaller than in the measured structure from which it began. The calculation leaves out thermal and zero-point expansion.", "In our tests on crystals of molecules, so narrow a gap in r²SCAN+rVV10 was typically 25 to 40% narrower than HSE06's, which may itself be too narrow."]}, "run_times": {"this_property": ["HSE06 single point with band energies (38 atoms, 32 k-points, bands at 4 k-points): 26 s on 32 vCPUs (AMD EPYC).", "r²SCAN+rVV10 single point with independent-particle optics (38 atoms, 45 k-points, 169 bands, k·p interpolation between the k-points): 26 s on 16 vCPUs (AMD EPYC).", "r²SCAN+rVV10 single point with independent-particle optics (38 atoms, 45 k-points, 1 k-point for the optics, 50 empty bands): 20 s on 16 vCPUs (AMD EPYC).", "Together these used 26 vCPU-minutes."]}}